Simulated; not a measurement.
{"formula": "CsPbCuS2", "space_group": "P2/c", "property": "electric field gradients and quadrupole couplings", "method": {"name": "r²SCAN+rVV10", "program": "dft", "known_error": "In our tests on 74 crystals, 83 quadrupole couplings of various elements lay typically 10% from the measured ones, and within 25% four times in five, though small ones can be far off."}, "notes": ["The gradients are for atoms at rest. Vzz is the tensor's principal value of largest size. A coupling is the size of eQVzz/h, for the isotope's tabulated quadrupole moment Q (Stone, IAEA, INDC(NDS)-0833, 2021).", "Spin–orbit coupling is left out, which can move the gradients at and beside Pb. In our tests it moved some heavy elements' by next to nothing, and Bi's in Bi₂Se₃ by over half.", "We haven't compared a gradient at Pb with measurement, so the known error doesn't cover it.", "The remaining notes are on the crystal's structure and ground state.", "r²SCAN+rVV10 puts Cu's and Ag's filled d levels too high, so such a compound's gap is typically 0.6 to 1.1 eV too narrow, and can close.", "With spin–orbit coupling a gap in r²SCAN+rVV10 is usually too narrow, so it needn't be nearer the real one than the gap without."], "caution": "Some of these results are doubtful; see the notes after them.", "structure": {"cell": {"a": 8.075, "b": 5.059, "c": 8.001, "beta": 110.31}, "sites": [["Cs", "2e", 0, 0.2591, 0.25], ["Pb", "2f", 0.5, 0.9111, 0.25], ["Cu", "2b", 0.5, 0.5, 0], ["S", "4g", 0.2862, 0.249, 0.9989]], "relaxed_in": "r²SCAN+rVV10", "starting_structure": "a calculated one from the Alexandria database"}, "values": {"sites": {"Cs": {"Vzz_1e21_V_per_m2": 4.64, "asymmetry": 0.87, "isotope": "133Cs", "quadrupole_coupling_size_MHz": 0.385, "highest_NQR_line_MHz": 0.076}, "Pb": {"Vzz_1e21_V_per_m2": 30.8, "asymmetry": 0.07}, "Cu": {"Vzz_1e21_V_per_m2": -11.2, "asymmetry": 0.15, "Vzz_axis": "towards a neighbouring S", "isotope": "63Cu", "quadrupole_coupling_size_MHz": 59.4, "highest_NQR_line_MHz": 29.8}, "S": {"Vzz_1e21_V_per_m2": -4.04, "asymmetry": 0.38, "isotope": "33S", "quadrupole_coupling_size_MHz": 6.78, "highest_NQR_line_MHz": 3.47}}}, "ground_state": {"method": "r²SCAN+rVV10", "program": "dft", "energy_above_hull_meV_per_atom": 59, "magnetic_order": "none"}, "notes_on_the_results": {"notes": ["Among the atoms of Cu, Vzz lies along 2 different directions.", "By Löwdin's projections, Cu's d orbitals hold 9.73 electrons, and dxy + dx²−y² − (dxz + dyz)/2 − dz² is +0.17, with z along the axis of Vzz. These counts move charge from anions to cations, so they compare only between sites with like neighbours, and to about 0.03 electron. A positive imbalance makes Vzz more positive, but uneven p orbitals, which aren't counted, often outweigh it.", "Where the asymmetry is near 1, Vzz's sign and axis say little."]}, "run_times": {"this_property": ["r²SCAN+rVV10 single point with electric field gradients (10 atoms, 120 k-points): 61 s on 4 vCPUs (Intel Xeon).", "r²SCAN+rVV10 single point (10 atoms, 120 k-points): 55 s on 4 vCPUs (Intel Xeon).", "Together these used 7.7 vCPU-minutes."]}}